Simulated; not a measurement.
{"formula": "CaCoCmO4", "space_group": "I4mm", "property": "effective masses", "method": {"name": "r²SCAN+U without spin–orbit coupling or phonons, as the bare bands' conductivity masses, averaged over each edge's carriers at 300 K", "program": "The DFT code and BoltzTraP2 26.3.1"}, "notes": ["A carrier's mass is the harmonic mean over directions.", "The distance to the next band is the least at one k-point, among the states within 0.1 eV of the edge.", "The masses are averaged over magnetic domains.", "The moments are held in their order, which a real crystal may have lost at 300 K. Another order, even of nearly the same energy, can halve or double a heavy mass.", "Values are capped at 50 mₑ. A heavier mass is only rough, and the interpolation's noise can make it far too light.", "These masses can depend strongly on the U, and with the same U two codes differed by a quarter in one of our tests. Real carriers in such a crystal may hop as small polarons, which are left out.", "In reality an actinide's 5f bands are much changed by spin–orbit coupling and by correlation, which are left out, so the figures for any edge that is made of them are only a rough guide.", "The remaining notes are on the crystal's structure and ground state.", "Nearly all the compounds of Cm from which the hull is built are copies of like elements' compounds, so a missing competing phase is likelier than usual.", "In our tests on oxides, the gap in r²SCAN with a U missed measured ones by 0.5 eV on average, and was about as often too wide as too narrow.", "With spin–orbit coupling a gap in r²SCAN+U is usually too narrow, so it needn't be nearer the real one than the gap without.", "r²SCAN+U can choose the wrong magnetic order, or give one to a crystal that really has none."], "caution": "Some of these results are doubtful; see the notes after them.", "structure": {"cell": {"a": 3.724, "c": 11.863}, "sites": [["Ca", "2a", 0, 0, 0], ["Co", "2a", 0, 0, 0.3654], ["Cm", "2a", 0, 0, 0.7197], ["O", "2a", 0, 0, 0.1939], ["O", "2a", 0, 0, 0.5277], ["O", "4b", 0, 0.5, 0.3563]], "relaxed_in": "r²SCAN+U (U = 2.3 eV on Co)", "starting_structure": "a guess, made by putting other elements into another crystal's structure, with its cell estimated from like compounds, by learned potentials and a fit to DFT's volumes"}, "values": {"electron_mass_mₑ": 0.76, "electron_masses_by_direction_mₑ": {"in the ab plane": 0.5, "along c": "over 50"}, "electron_density_of_states_mass_mₑ": 2.3, "effective_density_of_conduction_states_at_300_K_per_cm3": 8.5e+19, "distance_to_the_next_conduction_band_of_its_spin_eV": 0.61, "hole_mass_mₑ": 3.7, "hole_masses_by_direction_mₑ": {"in the ab plane": 3.4, "along c": 4.4}, "hole_density_of_states_mass_mₑ": 5.2, "effective_density_of_valence_states_at_300_K_per_cm3": 3e+20, "distance_to_the_next_valence_band_of_its_spin_eV": 0.0}, "ground_state": {"method": "r²SCAN+U", "program": "dft", "energy_above_hull_meV_per_atom": 33, "magnetic_order": "antiferromagnetic"}, "notes_on_the_results": {"notes": ["Electrons: 0.50 mₑ in the ab plane and 11000 along c, with a harmonic mean of 0.76. Their density-of-states mass, with all bands and valleys, is 2.26 mₑ. At the edge's own wavevector, the next band of its spin lies 0.67 eV higher. Among the states within 0.1 eV of the edge, that vertical distance falls to about 0.61 eV.", "The gap of these bands, 1.47 eV, is well under HSE06's, 2.72, so their edges may be other states than the real ones, or have other shapes.", "The magnetic cell is twice as large as the crystal's primitive cell. That folds the bands, so the next band can be the same one, brought from another wavevector.", "The remaining notes are on the crystal's structure and ground state.", "One compound that might be among its lowest competing phases, Co₃Cm₄O₁₀ (structure by analogy, space group P2_1/c, with 68 atoms in its primitive cell), went uncalculated, so the energy above the hull may be too low."], "on_the_method": {"known_error": "We have no test on magnets or on bands as narrow as its holes', whose masses depend strongly on the functional and the U, and whose real carriers often hop as small polarons."}}, "run_times": {"this_property": ["r²SCAN+U single point with band energies, 6 runs (14 atoms, 240 k-points, spin-polarised): from 51 s (bands at 1 k-point) to 3.7 min (bands at 289 k-points) on 16 vCPUs (Intel Xeon), summing to 13 min.", "BoltzTraP2, band interpolation and Boltzmann transport (14 atoms, 14 bands, 619 irreducible k-points): 10 s on 4 vCPUs (AMD EPYC).", "Together these used 3.4 vCPU-hours."]}}